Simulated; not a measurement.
{"formula": "Ca2Co2GaC", "space_group": "Immm", "property": "plasma frequency and Fermi velocity", "method": {"name": "r²SCAN", "program": "The DFT code and BoltzTraP2 26.3.1", "known_error": "In our tests on 28 metals, its plasma frequencies missed the measured ones by 13% in the median and were mostly too high, most of all in the magnets Fe and FeSn, at 1.7 and 2.6 times the measured."}, "notes": ["BoltzTraP2 interpolated the bands from 6081 irreducible k-points. The sums over the Fermi surface are at 300 K, without spin–orbit coupling. The plasma frequency is Drude's, unscreened. All electrons are taken to have one mean free path λ, which isn't calculated. Correlations that make electrons heavier are left out.", "These are the figures of the magnetic order that is given, and can change much with that order.", "The remaining notes are on the crystal's structure and ground state.", "r²SCAN puts the magnetic metals Cr, Fe and Co too low in energy beside many of their compounds, so one that has been made can seem unstable, most of all where that element is among its competing phases.", "r²SCAN can give a metal moments that are too large, or that the real one lacks, and can choose the wrong order."], "structure": {"cell": {"a": 4.027, "b": 6.035, "c": 8.794}, "sites": [["Ca", "4i", 0, 0, 0.3125], ["Co", "4g", 0, 0.2072, 0], ["Ga", "2b", 0, 0.5, 0.5], ["C", "2d", 0.5, 0, 0.5]], "relaxed_in": "r²SCAN", "starting_structure": "a calculated one, made by putting other elements into a structure from the Materials Project or the Crystallography Open Database and relaxing it with the learned potential PET-OMat"}, "values": {"plasma_frequency_eV": 2.74, "rms_fermi_velocity_1e5_m_per_s": 3.24, "resistivity_times_mean_free_path_1e-16_ohm_m2": 25.2, "lowest_plasma_frequency_eV": 0.74, "highest_plasma_frequency_eV": 3.67, "resistivity_times_mean_free_path_along_best_axis_1e-16_ohm_m2": 16.3, "resistivity_times_mean_free_path_along_worst_axis_1e-16_ohm_m2": 182}, "ground_state": {"method": "r²SCAN", "program": "dft", "energy_above_hull_meV_per_atom": 60, "magnetic_order": "antiferromagnetic"}, "notes_on_the_results": {"notes": ["The plasma frequency is 3.67 eV along a, 2.92 along b and 0.74 along c, with a root mean square of 2.74. On their own k-mesh, these sums have 0.49 states per eV and atom at the Fermi level.", "The resistivity times λ is 16.3 × 10⁻¹⁶ Ω m² along a, 19.2 along b and 182 along c, with a harmonic mean of 25.2."]}, "run_times": {"this_property": ["r²SCAN single point with band energies, 20 runs (12 atoms, 384 k-points, spin-polarised): from 32 s (bands at 114 k-points) to 89 s (bands at 413 k-points) on 16 vCPUs (AMD EPYC), summing to 20 min.", "BoltzTraP2, band interpolation and Boltzmann transport, 4 runs (12 atoms, 10 bands): from 4 s (114 irreducible k-points) to 26 s (2,038 irreducible k-points) on 4 vCPUs (AMD EPYC), summing to 43 s.", "BoltzTraP2, band interpolation and Boltzmann transport (12 atoms, 10 bands, 6,081 irreducible k-points): 1.9 min on 32 vCPUs (AMD EPYC).", "Together these used 6.4 vCPU-hours."]}}